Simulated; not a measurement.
{"formula": "K2Au3", "space_group": "Immm", "property": "Mössbauer parameters", "of": {"nucleus": "197Au"}, "method": {"name": "r²SCAN", "program": "dft", "known_error": "Those of linear gold(I) were 11 to 38% too small, and those of square-planar gold(III) up to 1.9 mm/s off, most of all where the measured one is near zero."}, "notes": ["Spin–orbit coupling is left out, which can move the gradients at and beside Au. In our tests it moved some heavy elements' by next to nothing, and Bi's in Bi₂Se₃ by over half.", "The line was fitted to shifts from −1.47 to +2.45 mm/s, so one outside that range may be further off."], "values": {"sites": {"Au1": {"isomer_shift_mm_per_s": null, "quadrupole_splitting_mm_per_s": -3.41, "Vzz_1e21_V_per_m2": -29.4, "asymmetry": 0.78, "Vzz_axis": "along a"}, "Au2": {"isomer_shift_mm_per_s": null, "quadrupole_splitting_mm_per_s": 4.14, "Vzz_1e21_V_per_m2": 36.3, "asymmetry": 0.68, "Vzz_axis": "along c"}}}, "structure": {"cell": {"a": 4.894, "b": 5.507, "c": 10.011}, "sites": [["K", "4i", 0, 0, 0.3047], ["Au", "2b", 0, 0.5, 0.5], ["Au", "4g", 0, 0.2541, 0]], "relaxed_in": "r²SCAN", "starting_structure": "a measured one from the Crystallography Open Database"}, "ground_state": {"method": "r²SCAN", "program": "dft", "energy_above_hull_meV_per_atom": 0, "magnetic_order": "none"}, "notes_on_the_results": {"notes": ["The parameters are for atoms at rest. Velocities are for the γ ray of 77.3 keV. The splitting has the sign of eQVzz, for the ground level's tabulated quadrupole moment Q of +547 mb (Stone, IAEA, INDC(NDS)-0833, 2021). A site's number counts its element's sites in the structure's order.", "At Au1 the isomer shift comes out as +4.29 mm/s.", "At Au2 the isomer shift comes out as +4.10 mm/s.", "By Löwdin's projections in the DFT code, Au1's d orbitals hold 9.86 electrons, and dxy + dx²−y² − (dxz + dyz)/2 − dz² is +0.05, with z along the axis of Vzz; Au2's d orbitals hold 9.83 electrons, and dxy + dx²−y² − (dxz + dyz)/2 − dz² is −0.05, with z along the axis of Vzz. These counts move charge from anions to cations, so they compare only between sites with like neighbours, and to about 0.03 electron. A positive imbalance makes Vzz more positive, but uneven p orbitals, which aren't counted, often outweigh it.", "The isomer shift is against a source in Pt, from the density at the nucleus by a straight line that is fitted to the measured shifts of 12 sites. It misses those by nearly a fifth of their range, so the shift isn't given as a value."]}, "run_times": {"this_property": ["r²SCAN single point with electric field gradients (5 atoms, 3,072 k-points): 41 s on 4 vCPUs (Intel Xeon).", "r²SCAN single point with electric field gradients on a coarser k-mesh as a check (5 atoms, 1,600 k-points): 40 s on 4 vCPUs (Intel Xeon).", "r²SCAN single point (5 atoms, 720 k-points): 21 s on 4 vCPUs (AMD EPYC).", "Together these used 6.8 vCPU-minutes."]}}